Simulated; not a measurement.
{"formula": "Na2CaPbCl8", "space_group": "P2/m", "property": "refractive index and optical absorption", "method": {"name": "r²SCAN+rVV10 by independent particles, moved to HSE06's gap, without excitons, local fields, phonons or spin–orbit coupling", "program": "dft", "known_error": "In our tests on 54 crystals with direct gaps over 1.2 eV, it missed the refractive index measured below the gap by 3% on average, while Abbe numbers were about a quarter too high, and absorption near the edge was often only half the measured."}, "notes": ["If p, d or f levels of Pb form a band edge, spin–orbit coupling mixes them, which can brighten a weak or forbidden transition, though not one that parity forbids, and can shrink the spread between polarisations.", "The onsets share the error of HSE06's gap. In our tests on 150 semiconductors to which it gave 1 to 4 eV, HSE06 missed the measured gap by 0.3 eV on average, and was up to about 1 eV too narrow in ionic ones."], "caution": "The crystal's structure or ground state is in some doubt; see the notes after the results.", "structure": {"cell": {"a": 6.132, "b": 8.146, "c": 6.411, "beta": 92.48}, "sites": [["Na", "2i", 0, 0.2418, 0], ["Ca", "1g", 0.5, 0, 0.5], ["Pb", "1h", 0.5, 0.5, 0.5], ["Cl", "2m", 0.2364, 0, 0.1695], ["Cl", "2n", 0.2579, 0.5, 0.1699], ["Cl", "4o", 0.2665, 0.2714, 0.6509]], "relaxed_in": "r²SCAN+rVV10", "starting_structure": "a calculated one from the Alexandria database"}, "values": {"refractive_index_at_long_wavelengths": 1.86, "electronic_permittivity": 3.44, "refractive_index_at_589_nm": 2.05, "refractive_index_at_589_nm_by_polarisation": {"at 28° from a": 1.9, "along b": 2.11, "at 31° from c": 2.15}, "birefringence_at_long_wavelengths": 0.001, "birefringence_at_589_nm": 0.256, "abbe_number": null, "onset_of_direct_absorption_at_1_per_μm_eV": 1.88, "onset_above_band_gap_eV": 0.09, "onset_of_direct_absorption_at_10_per_μm_eV": 2.46, "direct_absorption_at_589_nm_per_μm": 9.8, "efficiency_of_an_ideal_solar_cell_0.5_μm_thick_by_direct_absorption_percent": 23.6}, "ground_state": {"method": "r²SCAN+rVV10", "program": "dft", "energy_above_hull_meV_per_atom": 67, "magnetic_order": "none"}, "notes_on_the_results": {"notes": ["Every transition is moved up by 0.77 eV, which makes the least direct gap 1.86 eV, as in HSE06. The band gap in HSE06 is 1.80 eV, and without phonons nothing is absorbed between the two.", "The transition across r²SCAN+rVV10's least direct gap, at Γ, is weak: its Kane energy 2|p|²/m is 0.27 eV, as a mean over polarisations. No transition at that point up to 3.0 eV higher has a mean Kane energy of 1 eV.", "Some polarisation reaches 1 per μm at 1.86 eV, and at 2.02 eV all of them do, a spread of 0.16 eV. The first polarisation lies at 33° from a and the last at 34° from c, 88° apart.", "Up to 9 eV, the mean ε₂, smoothed by 0.1 eV, has 7 peaks, of which the lowest in energy and the most prominent are 1.3 at 2.1 eV, 1.1 at 3.9 eV, 5.0 at 5.6 eV and 5.6 at 8.7 eV.", "Light of 589 nm lies above the direct gap, so the index there is the real part of a complex one, which we haven't tested and which can change fast with the wavelength. The mean index doesn't rise from 656 nm to 486, where it is 2.14 and 1.74, so it has no Abbe number.", "Sunlight (AM1.5G) offers 19.7 mA/cm² above the band gap of 1.80 eV, of which a film 500 nm thick on a mirror, with no reflection at its front, absorbs 17.2 by direct transitions. With only the radiative loss of a perfect absorber with that gap, a film's efficiency would be 23.6%.", "The remaining notes are on the crystal's structure and ground state.", "At its size, the gap in r²SCAN+rVV10 is typically 20 to 40% too narrow, by our tests, and can be under half the real one."]}, "run_times": {"this_property": ["HSE06 single point with band energies (12 atoms, 54 k-points, bands at 8 k-points): 32 s on 16 vCPUs (Intel Xeon).", "r²SCAN+rVV10 single point with independent-particle optics (12 atoms, 60 k-points, 112 bands, k·p interpolation between the k-points): 35 s on 4 vCPUs (AMD EPYC).", "r²SCAN+rVV10 single point with independent-particle optics (12 atoms, 60 k-points, 1 k-point for the optics, 24 empty bands): 49 s on 4 vCPUs (Intel Xeon).", "Together these used 14 vCPU-minutes."]}}